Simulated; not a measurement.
{"series": "Permittivity and gap: perovskite BaTiO₃ with 4 Ca for Ba in 8 formula units, made neutral, with its cations in a quasi-random order, stress-free", "what_changes": "what makes it neutral", "about": "These values are gathered from the members' own records, and the series may have further members that aren't given here. A pair of members is compared in the methods that have both. The methods disagree on it if two put it in opposite orders, each by more than any stated margin, and it's otherwise too close to tell if one is within that margin. Signs are counted likewise. A percentage is null where the mean size is within the margin. Agreement between methods doesn't show that they're right.", "quantities": [{"quantity": "1000 over the mean static permittivity", "methods_and_checks": ["DFT in VASP at 0 K, in small ordered cells, from structures that the learned potential PET-MAD proposed. Each functional has its own relaxations. A ferroelectric cell's permittivity is that of one frozen domain. So a dopant or strain that makes it more polar can lower it here, and yet raise it at room temperature, by bringing the Curie point nearer. No such permittivity has a check against measurements. Of the checks against measurements that bear on such cells, r²SCAN+rVV10 passed 2 and missed 3, as the members' records say. It missed the check of changes with doping and alloying. A doped cell is one arrangement in one shape of cell, either of which can decide the sign of a change."], "members": [{"member": "4 Hf for Ti", "note": "As the cell repeats, its added Ca and Hf atoms form an endless network of sites under 4 Å apart. Its own record lists a doubt."}, {"member": "4 Zr for Ti", "note": "As the cell repeats, its added Ca and Zr atoms form an endless network of sites under 4 Å apart. Its own record lists a doubt."}]}, {"quantity": "the permittivity between fields of ±1 MV/cm along the most polarisable axis", "methods_and_checks": ["DFT in VASP at 0 K, in small ordered cells, from structures that the learned potential PET-MAD proposed. Each functional has its own relaxations. Of the checks against measurements that bear on such cells, r²SCAN+rVV10 passed none and missed 1, as the members' records say. A doped cell is one arrangement in one shape of cell, either of which can decide the sign of a change."], "members": [{"member": "4 Hf for Ti", "note": "As the cell repeats, its added Ca and Hf atoms form an endless network of sites under 4 Å apart. The field switches it in r²SCAN+rVV10 and PBEsol. Its own record lists a doubt."}, {"member": "4 Zr for Ti", "note": "As the cell repeats, its added Ca and Zr atoms form an endless network of sites under 4 Å apart. The field switches it in r²SCAN+rVV10 and PBEsol. Its own record lists a doubt."}]}, {"quantity": "the gap, in eV", "methods_and_checks": ["DFT in VASP at 0 K, in small ordered cells, from structures that the learned potential PET-MAD proposed. Each functional has its own relaxations, but for the hybrids and any G₀W₀, which are on the r²SCAN+rVV10 structures. Of the checks against measurements that bear on such cells, HSE06 passed 1 and missed none, as the members' records say. A doped cell is one arrangement in one shape of cell, either of which can decide the sign of a change."], "members": [{"member": "4 Hf for Ti", "note": "As the cell repeats, its added Ca and Hf atoms form an endless network of sites under 4 Å apart. Its own record lists a doubt.", "r²SCAN+rVV10": 2.98, "PBEsol": 2.6, "LDA": 2.54, "HSE06": 4.14, "dielectric-dependent hybrid": 4.38}, {"member": "4 Zr for Ti", "note": "As the cell repeats, its added Ca and Zr atoms form an endless network of sites under 4 Å apart. Its own record lists a doubt.", "r²SCAN+rVV10": 2.99, "PBEsol": 2.6, "LDA": 2.54, "HSE06": 4.14, "dielectric-dependent hybrid": 4.35}], "agreement": {"margin": 0.02, "all methods": {"on_each_member's_sign": {"agree": 2, "disagree": 0}, "on_each_pair's_order": {"agree": 0, "disagree": 0, "too_close_to_tell": 1}}, "PBEsol against r²SCAN+rVV10": {"on_each_member's_sign": {"agree": 2, "disagree": 0}, "on_each_pair's_order": {"agree": 0, "disagree": 0, "too_close_to_tell": 1}, "mean_difference": -0.385, "mean_absolute_difference_as_percent_of_the_mean_size": 12.9, "mean_absolute_difference_in_changes_between_members_as_percent_of_their_mean_size": null}, "LDA against r²SCAN+rVV10": {"on_each_member's_sign": {"agree": 2, "disagree": 0}, "on_each_pair's_order": {"agree": 0, "disagree": 0, "too_close_to_tell": 1}, "mean_difference": -0.445, "mean_absolute_difference_as_percent_of_the_mean_size": 14.9, "mean_absolute_difference_in_changes_between_members_as_percent_of_their_mean_size": null}, "HSE06 against r²SCAN+rVV10": {"on_each_member's_sign": {"agree": 2, "disagree": 0}, "on_each_pair's_order": {"agree": 0, "disagree": 0, "too_close_to_tell": 1}, "mean_difference": 1.15, "mean_absolute_difference_as_percent_of_the_mean_size": 38.7, "mean_absolute_difference_in_changes_between_members_as_percent_of_their_mean_size": null}, "dielectric-dependent hybrid against r²SCAN+rVV10": {"on_each_member's_sign": {"agree": 2, "disagree": 0}, "on_each_pair's_order": {"agree": 0, "disagree": 0, "too_close_to_tell": 1}, "mean_difference": 1.38, "mean_absolute_difference_as_percent_of_the_mean_size": 46.2, "mean_absolute_difference_in_changes_between_members_as_percent_of_their_mean_size": null}}}]}